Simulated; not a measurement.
{"formula": "K2BaCdBr6", "space_group": "R3", "property": "refractive index and optical absorption", "method": {"name": "r²SCAN+rVV10 by independent particles, moved to HSE06's gap, without excitons, local fields, phonons or spin–orbit coupling", "program": "dft", "known_error": "In our tests on 54 crystals with direct gaps over 1.2 eV, it missed the refractive index measured below the gap by 3% on average, while Abbe numbers were about a quarter too high, and absorption near the edge was often only half the measured."}, "notes": ["The onsets rest on HSE06's gap, which is too narrow in such halides, and leave out excitons, which lower a real edge and so take back part of that error. In our tests on five, that gap lay from 1.5 eV under the measured edge of absorption to 0.3 above it.", "The remaining notes are on the crystal's structure and ground state.", "The gap of a halide in r²SCAN+rVV10 is typically 25 to 35% too narrow, by our tests."], "caution": "Some of these results are doubtful; see the notes after them.", "values": {"refractive_index_at_long_wavelengths": 1.74, "electronic_permittivity": 3.01, "refractive_index_at_589_nm": 1.77, "refractive_index_at_589_nm_by_polarisation": {"across c": 1.78, "along c": 1.76}, "birefringence_at_long_wavelengths": 0.012, "birefringence_at_589_nm": 0.012, "abbe_number": 29, "onset_of_direct_absorption_at_1_per_μm_eV": 4.9, "onset_above_band_gap_eV": 0.1, "onset_of_direct_absorption_at_10_per_μm_eV": 5.14, "direct_absorption_at_589_nm_per_μm": 0, "efficiency_of_an_ideal_solar_cell_0.5_μm_thick_by_direct_absorption_percent": 0.0}, "structure": {"cell": {"a": 7.956, "c": 19.975}, "sites": [["K", "3a", 0, 0, 0], ["K", "3a", 0, 0, 0.4959], ["Ba", "3a", 0, 0, 0.2137], ["Cd", "3a", 0, 0, 0.7096], ["Br", "9b", 0.0134, 0.3989, 0.448], ["Br", "9b", 0.0725, 0.6966, 0.2892]], "relaxed_in": "r²SCAN+rVV10", "starting_structure": "a calculated one from the Alexandria database"}, "ground_state": {"method": "r²SCAN+rVV10", "program": "dft", "energy_above_hull_meV_per_atom": 82, "magnetic_order": "none"}, "notes_on_the_results": {"notes": ["Every transition is moved up by 0.65 eV, which makes the least direct gap 4.86 eV, as in HSE06. The band gap in HSE06 is 4.80 eV, and without phonons nothing is absorbed between the two.", "The transition across r²SCAN+rVV10's least direct gap, at Γ, is allowed: its Kane energy 2|p|²/m is 2.33 eV, as a mean over polarisations (0.27 across c and 6.5 along c). That is summed over the 3 transitions within about 0.03 eV of the lowest. Another strong transition lies only 0.14 eV higher, and isn't counted.", "Some polarisation reaches 1 per μm at 4.86 eV, and at 4.99 eV all of them do, a spread of 0.13 eV. By axis, it is first reached at 4.99 eV across c and 4.86 eV along c.", "Up to 12 eV, the mean ε₂, smoothed by 0.1 eV, has peaks of 2.0 at 5.4 eV, 5.3 at 6.9 eV and 4.3 at 8.1 eV.", "Spin–orbit coupling, which is left out, narrows the least direct gap by 0.14 eV, and may move the onsets by as much."]}, "run_times": {"this_property": ["HSE06 single point with band energies (10 atoms, 16 k-points, bands at 4 k-points): 22 s on 16 vCPUs (Intel Xeon).", "r²SCAN+rVV10 single point with independent-particle optics (10 atoms, 4×4×4 k-mesh, 112 bands, k·p interpolation between the k-points): 94 s on 4 vCPUs (Intel Xeon).", "r²SCAN+rVV10 single point with independent-particle optics (10 atoms, 4×4×4 k-mesh, 1 k-point for the optics, 34 empty bands): 67 s on 4 vCPUs (Intel Xeon).", "Together these used 17 vCPU-minutes."]}}